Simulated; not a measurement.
{"material": "CaNi12B6", "space_group": "R-3m (166)", "method": "Plane-wave PAW DFT in our DFT code, on a perfect, fully ordered crystal, which may really be disordered, or stable only at another pressure or temperature. The main method, r²SCAN, relaxed it at 0 K within its space group, and searched its primitive cell for a lower electronic or magnetic state. Its Fermi surface is in r²SCAN, PBEsol, LAK (the meta-GGA of Lebeda, Aschebrock and Kümmel) and HSE06, all from that structure and any moments, with no further search. Spin–orbit coupling is left out unless it's named. The interpolated bands were cut into sheets at a row of energies, for a thermal mean at 295 K, and Chambers's formula was summed over the electrons' semiclassical orbits on them, without magnetic breakdown. Except in any section on phonons, the scattering isn't calculated. Every state is assumed to have either the same mean free path λ or the same relaxation time, whose size then cancels from the weak-field Hall coefficient. In r²SCAN, PBEsol, LAK and HSE06 the sheets are the program's coarser ones, since the run with the usual ones failed. The Hall tensors for assumed scattering in r²SCAN, PBEsol, LAK and HSE06, at 295 K, and any bands' parts of them, come instead from further runs, in which our own code summed the weak-field limit of Chambers's formula over the sheets' triangles, with no orbits. Those sheets were cut at the usual accuracy, though in r²SCAN, PBEsol and LAK without the program's optional refinement.", "definitions": "The Hall tensor R is that of E = (R B) × J, and is negative for electrons. Its mean is a third of its trace. The Hall density is 1/|eR|, from that mean, and counts the carriers only for a single round pocket. ρλ is the resistivity times an equal path, and its mean is that of the mean conductivity. The Hall mobility is the size of the mean R over the mean resistivity, so in an anisotropic metal it mixes directions. It's left out where the anisotropy is extreme, or puts it above the mobility for every choice of axes. The ballistic conductance is per area of the named plane. x lies along a, y in the plane of a and b, and z at right angles to both.", "tests": "Our tests, as shares of a Hall tensor's largest component (or of 0.5e-10 m³/C, if that is more), for assumed scattering: in the main method, finer meshes and sheets moved about 4,000 metals' tensors at 0 K by a median 0.3%, about one in 100 by over 10%, and the worst by 56%. Our own sum over the triangles stands in for the orbits where the usual sheets failed, where ρλ differs over tenfold between directions, or where the tensors at 0 and 295 K lie very far apart. In PBEsol, VASP with BoltzTraP2 repeated 131 cells of up to 8 atoms within a median 2.5% for equal paths and 5% for equal times, though a tenth were over about 20% off, and the worst 73%. The finer settings moved the mean transverse magnetoresistance at 100 T nm by a median 0.3% of itself and up to 20%, where it's over 0.001%. HSE06's k-mesh is twice as coarse as the others', and neither it nor the phonons' meshes were tested.", "lab_check": "Our Hall coefficients missed their lab check, which was fixed beforehand for equal paths. In 15 nonmagnetic compounds at room temperature, two of them silicides and none an aluminide, the main method's differed from the measured ones by a median 59%, with one sign wrong, and 5 of 14 elements' signs were wrong too. For equal times the compounds' differed by 57%, with no sign wrong. With the phonons' own scattering they differed by 39%, with no sign wrong, in the 14 that gave a value. Most of the measurements are of films or were read off figures, and three doubtful ones were left out. Other studies of three of our worst misses, which we looked for only afterwards, differ from those used by up to tenfold and lie nearer to ours, so these figures may overstate our errors up to twofold.", "series": ["Crystals in R-3m with 6 B, 6+6 Ni and 1 X in the primitive cell: Hall coefficients"], "doubts": ["Some of these results are doubtful; see the notes after them."], "with_the_phonons'_scattering": "Its phonons weren't calculated, so its stability is unchecked too.", "Hall_coefficient_at_295_K_for_assumed_scattering_1e-10_m3_C": {"r²SCAN": {"equal_mean_free_paths": {"field along a": -0.947, "field along c": 0.371, "mean": -0.507}, "equal_relaxation_times": {"field along a": -0.687, "field along c": 0.451, "mean": -0.308}}, "PBEsol": {"equal_mean_free_paths": {"field along a": -0.937, "field along c": 0.427, "mean": -0.482}, "equal_relaxation_times": {"field along a": -0.633, "field along c": 0.441, "mean": -0.275}}, "LAK": {"equal_mean_free_paths": {"field along a": -0.988, "field along c": 0.424, "mean": -0.518}, "equal_relaxation_times": {"field along a": -0.779, "field along c": 0.341, "mean": -0.406}}, "HSE06": {"equal_mean_free_paths": {"field along a": -0.893, "field along c": -0.353, "mean": -0.713}, "equal_relaxation_times": {"field along a": 0.111, "field along c": 0.302, "mean": 0.175}}}, "its_mean_for_equal_paths": {"sign": "All 4 methods with a value have it negative, though they share that assumption.", "range_across_methods_1e-10_m3_C": 0.231, "as_percent_of_their_mean_size": 42.0, "equal_times_give_the_opposite_sign_in": ["HSE06"]}, "from_that_mean": {"r²SCAN": {"sign": "as of electrons", "Hall_density_1e22_per_cm3": 12.3, "Hall_density_per_atom": 1.22, "Hall_mobility_for_each_nm_of_path_cm2_V_s": 0.357}, "PBEsol": {"sign": "as of electrons", "Hall_density_1e22_per_cm3": 12.9, "Hall_density_per_atom": 1.29, "Hall_mobility_for_each_nm_of_path_cm2_V_s": 0.34}, "LAK": {"sign": "as of electrons", "Hall_density_1e22_per_cm3": 12.1, "Hall_density_per_atom": 1.2, "Hall_mobility_for_each_nm_of_path_cm2_V_s": 0.366}}, "by_band_in_r²SCAN_for_equal_paths": {"about": "The bands near the Fermi level, upwards in energy, but for those with next to no part. Two that a screw axis sticks together on a face of the zone count as one.", "bands": [{"percent_of_the_conductivity": 1.7, "part_of_the_mean_Hall_coefficient_1e-10_m3_C": 0.445}, {"percent_of_the_conductivity": 17.1, "part_of_the_mean_Hall_coefficient_1e-10_m3_C": 1.24}, {"percent_of_the_conductivity": 29.3, "part_of_the_mean_Hall_coefficient_1e-10_m3_C": 0.451}, {"percent_of_the_conductivity": 35.9, "part_of_the_mean_Hall_coefficient_1e-10_m3_C": -0.838}, {"percent_of_the_conductivity": 15.1, "part_of_the_mean_Hall_coefficient_1e-10_m3_C": -1.49}, {"percent_of_the_conductivity": 1.0, "part_of_the_mean_Hall_coefficient_1e-10_m3_C": -0.324}]}, "magnetoresistance": {"about": "The rise of the resistivity in a field, in % and to no finer than 0.001, for equal paths. It depends only on the field times the path. A mean is over fields and currents along x, y and z. These values have no lab check.", "transverse_mean": {"r²SCAN": {"100 T nm": 2.4, "1000 T nm": 48.0}, "PBEsol": {"100 T nm": 2.3, "1000 T nm": 47.0}, "LAK": {"100 T nm": 2.4, "1000 T nm": 49.0}, "HSE06": {"100 T nm": 2.5, "1000 T nm": 50.0}}, "longitudinal_mean": {"r²SCAN": {"100 T nm": 1.2, "1000 T nm": 23.0}, "PBEsol": {"100 T nm": 1.1, "1000 T nm": 23.0}, "LAK": {"100 T nm": 1.2, "1000 T nm": 23.0}, "HSE06": {"100 T nm": 1.3, "1000 T nm": 24.0}}, "in_r²SCAN_at_100_T_nm": {"field along x": {"current along x": 1.3, "current along y": 2.6, "current along z": 2.8}, "field along y": {"current along x": 2.6, "current along y": 1.3, "current along z": 2.7}, "field along z": {"current along x": 1.8, "current along y": 1.8, "current along z": 0.93}}}, "Fermi_surface": {"r²SCAN": {"rho_lambda_1e-16_ohm_m2": {"along a": 14.5, "along c": 13.6, "mean": 14.2}, "mean_speed_1e5_m_s": 3.13, "ballistic_conductance_1e15_S_m2": {"(0001)": 0.538, "(10-10)": 0.523, "(11-20)": 0.508, "(10-11)": 0.525}}, "PBEsol": {"rho_lambda_1e-16_ohm_m2": {"along a": 14.5, "along c": 13.7, "mean": 14.2}, "mean_speed_1e5_m_s": 3.02, "ballistic_conductance_1e15_S_m2": {"(0001)": 0.536, "(10-10)": 0.524, "(11-20)": 0.51, "(10-11)": 0.525}}, "LAK": {"rho_lambda_1e-16_ohm_m2": {"along a": 14.4, "along c": 13.6, "mean": 14.1}, "mean_speed_1e5_m_s": 3.06, "ballistic_conductance_1e15_S_m2": {"(0001)": 0.542, "(10-10)": 0.526, "(11-20)": 0.512, "(10-11)": 0.527}}, "HSE06": {"rho_lambda_1e-16_ohm_m2": {"along a": 16.0, "along c": 14.0, "mean": 15.2}, "mean_speed_1e5_m_s": 4.12, "ballistic_conductance_1e15_S_m2": {"(0001)": 0.517, "(10-10)": 0.48, "(11-20)": 0.468, "(10-11)": 0.493}}}, "at_0_K": {"Hall_coefficient_1e-10_m3_C": {"r²SCAN": {"equal_mean_free_paths": {"field along a": -0.965, "field along c": 0.304, "mean": -0.542}, "equal_relaxation_times": {"field along a": -0.734, "field along c": 0.355, "mean": -0.371}}}, "largest_change_of_a_component_with_finer_meshes_and_sheets_in_r²SCAN": {"equal_mean_free_paths": {"1e-10_m3_C": 0.006, "percent_of_the_largest_component": 0.7}, "equal_relaxation_times": {"1e-10_m3_C": 0.007, "percent_of_the_largest_component": 0.9}}}, "copper_calculated_likewise": {"Hall_coefficient_at_295_K_1e-10_m3_C": {"with_the_phonons'_scattering": {"r²SCAN": -0.399, "PBEsol": -0.389, "RPBE": -0.477}, "equal_mean_free_paths": {"r²SCAN": -0.357, "PBEsol": -0.358, "LAK": -0.35, "HSE06": -0.375}, "equal_relaxation_times": {"r²SCAN": -0.452, "PBEsol": -0.453, "LAK": -0.444, "HSE06": -0.472}}, "transverse_magnetoresistance_at_100_T_nm_percent": {"r²SCAN": 0.027, "PBEsol": 0.027, "LAK": 0.027, "HSE06": 0.028}}, "structure_in_r²SCAN": {"conventional_cell": {"lengths_A": [9.4488, 9.4488, 7.3253], "angles_deg": [90.0, 90.0, 120.0]}, "primitive_vectors_A": [[4.7244, 2.7276, 2.4418], [-4.7244, 2.7276, 2.4418], [0.0, -5.4553, 2.4418]], "fractional_sites": [["Ca", 0.0, 0.0, 0.0], ["Ni", 0.8689, 0.1311, 0.5], ["Ni", 0.5, 0.8689, 0.1311], ["Ni", 0.1311, 0.5, 0.8689], ["Ni", 0.1311, 0.8689, 0.5], ["Ni", 0.5, 0.1311, 0.8689], ["Ni", 0.8689, 0.5, 0.1311], ["Ni", 0.4569, 0.1876, 0.4569], ["Ni", 0.4569, 0.4569, 0.1876], ["Ni", 0.1876, 0.4569, 0.4569], ["Ni", 0.5431, 0.8124, 0.5431], ["Ni", 0.8124, 0.5431, 0.5431], ["Ni", 0.5431, 0.5431, 0.8124], ["B", 0.7651, 0.3352, 0.7651], ["B", 0.7651, 0.7651, 0.3352], ["B", 0.3352, 0.7651, 0.7651], ["B", 0.2349, 0.6648, 0.2349], ["B", 0.6648, 0.2349, 0.2349], ["B", 0.2349, 0.2349, 0.6648]]}, "notes_on_the_results": {"doubts": ["In HSE06 the program warned of a possible lower state, with a gap or unpaired spins, though true metals can get that warning too. None was searched for.", "In r²SCAN its bands' parts of the mean Hall coefficient for equal paths nearly cancel, so unequal scattering could change even its sign."]}, "run_times": ["r²SCAN relaxation of the crystal, with a search for lower electronic states, in our DFT code (19 atoms): 609 s on 32 vCPUs (Intel Xeon).", "r²SCAN Fermi sheets at 295 K, with their orbits in a magnetic field, in our DFT code, in which at least one calculation stopped for want of memory: 537 s on 16 vCPUs (Intel Xeon).", "r²SCAN Fermi sheets at 295 K, with their orbits in a magnetic field, in our DFT code (19 atoms): 397 s on 16 vCPUs (Intel Xeon).", "r²SCAN Fermi sheets at 0 K, with their orbits in a magnetic field, in our DFT code, 2 runs (19 atoms): 47 to 122 s each on 16 vCPUs (AMD EPYC).", "PBEsol Fermi sheets at 295 K, with their orbits in a magnetic field, in our DFT code, in which at least one calculation stopped for want of memory: 199 s on 16 vCPUs (Intel Xeon).", "PBEsol Fermi sheets at 295 K, with their orbits in a magnetic field, in our DFT code (19 atoms): 56 s on 16 vCPUs (AMD EPYC).", "LAK Fermi sheets at 295 K, with their orbits in a magnetic field, in our DFT code, in which at least one calculation stopped for want of memory: 230 s on 16 vCPUs (Intel Xeon).", "LAK Fermi sheets at 295 K, with their orbits in a magnetic field, in our DFT code (19 atoms): 171 s on 16 vCPUs (Intel Xeon).", "HSE06 Fermi sheets at 295 K, with their orbits in a magnetic field, in our DFT code, in which at least one calculation stopped for want of memory: 249 s on 16 vCPUs (AMD EPYC).", "HSE06 Fermi sheets at 295 K, with their orbits in a magnetic field, in our DFT code (19 atoms): 120 s on 16 vCPUs (Intel Xeon).", "r²SCAN Fermi sheets at 295 K, for the sum over their triangles, in our DFT code (19 atoms): 135 s on 16 vCPUs (Intel Xeon).", "PBEsol Fermi sheets at 295 K, for the sum over their triangles, in our DFT code (19 atoms): 66 s on 16 vCPUs (Intel Xeon).", "LAK Fermi sheets at 295 K, for the sum over their triangles, in our DFT code (19 atoms): 48 s on 16 vCPUs (AMD EPYC).", "HSE06 Fermi sheets at 295 K, for the sum over their triangles, in our DFT code, 2 runs (19 atoms): 175 to 962 s each on 16 vCPUs (AMD EPYC, Intel Xeon)."]}